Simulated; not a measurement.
{"formula": "KO2", "space_group": "C2/c", "property": "Bader charges", "method": {"name": "r²SCAN, with Bader's analysis of the density", "program": "our DFT code", "known_error": "In our tests on over 100 crystals, our DFT code's and VASP's mean charges of an element differed by 0.01 e in the median, and by about 0.3 e at most, in perchlorates, where our DFT code's match a calculation with all the electrons."}, "notes": ["A Bader charge is not an oxidation state: in a salt it's usually smaller, and in an alloy it also counts how the atoms share the space.", "Our own script averages the atoms' charges, and gives any maximum of the density on a bond between two like atoms of a non-metal or metalloid to those atoms.", "The remaining notes are on the crystal's structure and ground state.", "Where the moments lie on non-metals, the gap in r²SCAN can be far narrower than a hybrid functional's.", "r²SCAN can choose the wrong magnetic order, or give one to a crystal that really has none."], "caution": "The crystal's structure or ground state is in some doubt; see the notes after the results.", "values": {"mean_charges_e": {"K": 0.88, "O": -0.44}, "mean_basin_volumes_Å3": {"K": 20.9, "O": 17.7}}, "structure": {"cell": {"a": 9.471, "b": 4.127, "c": 7.445, "beta": 127.82}, "sites": [["K", "4c", 0.25, 0.25, 0], ["O", "8f", 0.0472, 0.1367, 0.5442]], "relaxed_in": "r²SCAN", "starting_structure": "a calculated one from the Materials Project"}, "ground_state": {"method": "r²SCAN", "program": "our DFT code", "energy_above_hull_meV_per_atom": 56, "magnetic_order": "antiferromagnetic", "kind_of_order_is_decided_in_this_method": false}, "notes_on_the_results": {"notes": ["The remaining notes are on the crystal's structure and ground state.", "The crystal lies 56 meV per atom above another structure of this formula, one built by analogy with a form of NaO₂, in space group Immm.", "Another structure of this formula, a measured one (COD 2310803) in space group I4/mmm, lies 43 meV per atom below the crystal.", "The magnetic order is undecided, since the lowest states are too close to rank with confidence.", "The gap depends on the order: in r²SCAN and on the same k-points, another state, with a net moment of 1.0 μB per formula unit, has a gap that is 0.27 eV narrower."]}, "run_times": {"this_property": ["Our DFT code, r²SCAN single point with Bader charges (12 atoms, 160 k-points, spin-polarised): 21 s on 16 vCPUs (AMD EPYC)."]}}